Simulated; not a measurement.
{"formula": "Mg2Ni3Sn3", "space_group": "P6_3/mcm", "property": "electric field gradients and quadrupole couplings", "method": {"name": "r²SCAN", "program": "our DFT code", "known_error": "In our tests on 74 crystals, 83 quadrupole couplings of various elements lay typically 10% from the measured ones, and within 25% four times in five, though small ones can be far off."}, "notes": ["The gradients are for atoms at rest. Vzz is the tensor's principal value of largest size. A coupling is the size of eQVzz/h, for the isotope's tabulated quadrupole moment Q (Stone, IAEA, INDC(NDS)-0833, 2021).", "Spin–orbit coupling is left out, which can move the gradients at and beside Sn. In our tests it moved some heavy elements' by next to nothing, and Bi's in Bi₂Se₃ by over half.", "The gradient at Ni is less sure than the known error says. In our repeats of gradients over 0.3 × 10²¹ V/m² that passed our other checks, our DFT code's and VASP's sizes differed by over a quarter at 17 of 48 sites of Ni and 12 of 44 of Ir, against 4% of all others."], "caution": "Some of these results are doubtful; see the notes after them.", "structure": {"cell": {"a": 7.568, "c": 5.601}, "sites": [["Mg", "4d", "1/3", "2/3", 0], ["Ni", "6g", 0.3707, 0, 0.25], ["Sn", "6g", 0.7148, 0, 0.25]], "relaxed_in": "r²SCAN", "starting_structure": "a calculated one from the Alexandria database"}, "values": {"sites": {"Mg": {"Vzz_1e21_V_per_m2": -0.24, "asymmetry": 0.0, "Vzz_axis": "along c (towards a neighbouring Mg)", "isotope": "25Mg", "quadrupole_coupling_size_MHz": 1.16, "highest_NQR_line_MHz": 0.349}, "Ni": {"Vzz_1e21_V_per_m2": -1.73, "asymmetry": 0.81, "isotope": "61Ni", "quadrupole_coupling_size_MHz": 6.76, "highest_NQR_line_MHz": 3.73}, "Sn": {"Vzz_1e21_V_per_m2": 17.4, "asymmetry": 0.84}}}, "ground_state": {"method": "r²SCAN", "program": "our DFT code", "energy_above_hull_meV_per_atom": 119, "magnetic_order": "none"}, "notes_on_the_results": {"notes": ["At Ni and Sn, a coarser mesh of k-points may change the gradient by up to a quarter, or by 0.04 × 10²¹ V/m² where it is small.", "Where the asymmetry is near 1, Vzz's sign and axis say little."]}, "run_times": {"this_property": ["Our DFT code, r²SCAN single point with electric field gradients (16 atoms, 972 k-points): 29 s on 16 vCPUs (Intel Xeon).", "Our DFT code, r²SCAN single point with electric field gradients (16 atoms, 441 k-points): 58 s on 4 vCPUs (Intel Xeon).", "Together these used 12 vCPU-minutes."]}}